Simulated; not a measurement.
{"formula": "C", "space_group": "Fd-3m", "property": "band gap's change with temperature", "method": {"name": "the non-adiabatic theory of Allen, Heine and Cardona, with r²SCAN's electrons and harmonic phonons from displaced atoms in a supercell, and a learned potential's thermal expansion", "program": "VASP 6.6.1, with our DFT code for the expansion's effect on the gap; UPET 0.3.1 for the learned potentials; phonopy 4.13.0 to test the phonons; and our own scripts for the force constants and the expansion", "known_error": "In our tests on tetrahedral group IV, III–V and II–VI semiconductors, 12 slopes near 300 K were typically 12% off measurement, mostly too gentle, and 15 zero-point shifts 40% off (most against the values in Miglio et al., arXiv:2011.12765), mostly too large in size, but other crystals may err far more: in LiH the method missed nearly all of the gap's measured fall from 0 to 300 K."}, "notes": ["Each shift, and each change of the cell, is from the static crystal, whose atoms are at rest. A band edge's shift is positive upward in energy. The edges' wave vectors are the ground state's, and a real or warm crystal may order its valleys otherwise. Excitons, spin–orbit coupling and the phonons' anharmonicity are left out.", "The thermal expansion is by the quasi-harmonic approximation to first order, in the learned potential PET-OMAD, on a structure that the potential relaxed and DFT didn't. Its strains are put on the cell that is given, and DFT gives their effect on the gap.", "Such potentials' expansions are typically 10 to 20% off measurement, and sometimes far more.", "A band edge's k is in the reciprocal vectors of the cell that is given.", "The gap at 300 K is the ground state's gap plus the shift, so it has that gap's error.", "The remaining notes are on the crystal's structure and ground state.", "A real form can lie above another if it is made at high pressure or temperature. DFT can also misrank two forms, as r²SCAN puts rutile above anatase, and hcp Co above bcc.", "The gap in r²SCAN is typically 20 to 30% too narrow, by our tests."], "caution": "The crystal's structure or ground state is in some doubt; see the notes after the results.", "structure": {"origin_choice": 2, "cell": {"a": 3.56}, "sites": [["C", "8a", 0.125, 0.125, 0.125]], "relaxed_in": "r²SCAN", "starting_structure": "a measured one from the Crystallography Open Database"}, "values": {"slope_at_300_K_meV_per_K": -0.09, "zero_point_shift_meV": -365, "shift_at_300_K_meV": -373, "change_from_0_to_300_K_meV": -8, "band_gap_at_300_K_in_r²SCAN_eV": 3.99, "by_vibrations_at_a_fixed_lattice": {"slope_at_300_K_meV_per_K": -0.08, "zero_point_shift_meV": -335, "shift_at_300_K_meV": -342}, "by_thermal_expansion": {"slope_at_300_K_meV_per_K": -0.01, "zero_point_shift_meV": -30, "shift_at_300_K_meV": -31}, "valence_edge_at_a_fixed_lattice": {"at": "Γ", "slope_at_300_K_meV_per_K": 0.02, "zero_point_shift_meV": 135, "shift_at_300_K_meV": 136}, "conduction_edge_at_a_fixed_lattice": {"at": "a point near k = (0.72, 0, 0)", "slope_at_300_K_meV_per_K": -0.06, "zero_point_shift_meV": -200, "shift_at_300_K_meV": -206}, "mean_phonon_meV": 122, "rms_displacement_along_one_axis_pm": {"C": {"0 K": 4.0, "300 K": 4.2}}, "volume_change_in_a_learned_potential_percent": {"0 K": 1.28, "300 K": 1.32}}, "measured": ["The measured band gap is 5.47 eV, at an unstated temperature, on a single crystal, taken here to be of the form with space group Fd-3m (quoted by Kim et al., Nanomaterials, 2023).", "The measured zero-point shift of the gap is −338 meV, from the gap's change with isotopic mass (quoted by Miglio et al., arXiv:2011.12765, 2020).", "A measured gap includes the effects of vibrations and of spin–orbit coupling, which usually narrow it, and an optical one is lower again by the exciton's binding. Where the gap is indirect, a value that isn't said to be direct or indirect may be the lowest direct gap.", "Measured: band gap 5.4 eV (diamond, 0 K).", "Measured: band gap 5.48 eV (diamond, 0 K).", "Measured: band gap 5.47 eV (diamond)."], "ground_state": {"method": "r²SCAN", "program": "our DFT code", "energy_above_hull_meV_per_atom": 113, "band_gap_eV": 4.36, "magnetic_order": "none"}, "notes_on_the_results": {"notes": ["Its atoms carry no Born charges to speak of, so the vibrations shift the gap only by short-range forces.", "A second learned potential, PET-MAD, gives its own expansion, likewise of a structure that it relaxed, which moves the gap by −28 meV at 0 K and −29 meV at 300 K, with a slope of −0.009 meV/K.", "The phonons were calculated in one supercell, of 128 atoms and with one wave vector for its electrons, and interpolated to a mesh of 44×44×44.", "Halving that mesh moves the shifts at 0 and 300 K by 0 and 0 meV, and the slope by 0.00 meV/K.", "In VASP's runs for the vibrations, the gap between the wave vectors of the ground state's edges is 4.31 eV before any shift.", "The remaining notes are on the crystal's structure and ground state.", "Another structure of this formula, a measured one (COD 1200018) in space group R-3m, whose strongest bonds, judged by their lengths, form layers, lies 113 meV per atom below the crystal."]}, "run_times": {"this_property": ["Our DFT code, r²SCAN single point, 8 runs (2 atoms): from 1 s (9×9×9 k-mesh) to 2 s (15×15×15 k-mesh) on 4 vCPUs (Intel Xeon), summing to 12 s.", "Our DFT code, r²SCAN DFPT permittivity and Born charges with their ground state (2 atoms, 9×9×9 k-mesh, 10×10×10 k-mesh for the field's response in a reduced basis): 5 s on 4 vCPUs (Intel Xeon).", "The learned potential PET-OMAD, relaxation, and quasi-harmonic phonons in supercells (2-atom unit cell): 36 s on 4 vCPUs (AMD EPYC).", "Our DFT code, r²SCAN single point with band energies, 8 runs (2 atoms, 9×9×9 k-mesh): from 1 s (bands at 74 k-points) to 2 s (bands at 7 k-points) on 4 vCPUs (Intel Xeon), summing to 12 s.", "The learned potential PET-MAD, relaxation, and quasi-harmonic phonons in supercells (2-atom unit cell): 50 s on 4 vCPUs (AMD EPYC)."]}}